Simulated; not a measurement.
{"formula": "Sr2Ta2O7", "space_group": "Fd-3m", "property": "spin–orbit splittings at the band edges", "method": {"name": "r²SCAN with spin–orbit coupling", "program": "dft", "known_error": "In our tests on 11 semiconductors with no atom heavier than tellurium, r²SCAN's split-off energies were typically 5% under the measured ones (in Carrier and Wei, arXiv:cond-mat/0403409), while its gaps are usually too narrow, and its spin splittings have had only one test against measurement (Sakano et al., arXiv:1205.3005)."}, "notes": ["The bands, and so the gap, were made self-consistent with spin–orbit coupling, with no atom moved.", "The crystal has an inversion, which with time reversal keeps every level twofold, so no band's spins are split.", "The remaining notes are on the crystal's structure and ground state.", "The gap in r²SCAN is typically 20 to 30% too narrow, by our tests."], "caution": "The crystal's structure or ground state is in some doubt; see the notes after the results.", "structure": {"origin_choice": 2, "cell": {"a": 10.64}, "sites": [["Sr", "16c", 0, 0, 0], ["Ta", "16d", 0.5, 0.5, 0.5], ["O", "8a", 0.125, 0.125, 0.125], ["O", "48f", 0.4378, 0.125, 0.125]], "relaxed_in": "r²SCAN", "starting_structure": "a guess, made by putting other elements into another crystal's structure, and relaxing or resizing it with learned potentials"}, "values": {"r²SCAN_gap_without_the_coupling_eV": 2.07, "r²SCAN_gap_with_the_coupling_eV": 2.01, "valence_top_at": "Γ", "conduction_bottom_at": "Γ", "valence_split_off_energy_eV": 0.02, "valence_spin_splitting_meV": 0, "valence_spin_splitting_coefficient_α_eV_Å": 0, "conduction_spin_splitting_meV": 0, "conduction_spin_splitting_coefficient_α_eV_Å": 0}, "measured": ["Measured on Sr2Ta2O7 (Cmcm): band gap 4.5 eV.", "Measured on Sr2Ta2O7 (Cmcm): band gap 4.6 eV (powder)."], "ground_state": {"method": "r²SCAN", "program": "dft", "energy_above_hull_meV_per_atom": 56, "magnetic_order": "none"}, "notes_on_the_results": {"notes": ["Without the coupling, the valence edge at Γ is a threefold level. With it, the edge there is twofold, counting spins, and a fourfold level lies 20 meV lower, which is the split-off energy. The coupling has the reverse of its sign in p orbitals, so papers often give this energy a minus sign.", "Without the coupling, the conduction edge isn't a threefold level that lies clear of the other bands, so it gets no split-off energy.", "The remaining notes are on the crystal's structure and ground state.", "The crystal lies 56 meV per atom above another structure of this formula, one from the Materials Project in space group Cmc2_1."]}, "run_times": {"this_property": ["r²SCAN+SOC single point with band energies (22 atoms, 3×3×3 k-mesh, with a search for the band edges over many further k-points): 12 s on 16 vCPUs (AMD EPYC)."]}}